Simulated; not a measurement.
{"formula": "K4Nb6O17", "space_group": "Pnma", "property": "relaxed structure and ground state", "method": {"name": "PBEsol", "program": "VASP 6.6.1", "in_general": "The crystal is relaxed with density functional theory in VASP, a plane-wave PAW code, using PBEsol, a GGA functional, with spin. DFT starts from a learned potential's guess (PET-MAD or PET-OMat) where that lies near the starting structure, and from the starting structure too where the guess goes far. A few collinear magnetic orders are tried wherever a moment survives, and the relaxation keeps the starting symmetry unless such an order lowers it. All this is at 0 K, for perfectly ordered crystals, without zero-point energy, spin–orbit coupling, a Hubbard U or long-range dispersion forces. VASP gives the energies, forces and stresses, and our own optimiser moves the atoms and the cell, with the stress corrected for the finite cutoff."}, "values": {"volume_Å3_per_atom": 15.47, "density_g_per_cm3": 3.92, "formation_energy_eV_per_atom": -2.639, "band_gap_eV": 2.88, "least_direct_gap_eV": 2.88, "magnetic_order": "none"}, "structure": {"cell": {"a": 33.013, "b": 7.826, "c": 6.465}, "sites": [["K", "4c", 0.0183, 0.25, 0.2284], ["K", "4c", 0.0841, 0.25, 0.6642], ["K", "4c", 0.2173, 0.25, 0.3393], ["K", "4c", 0.2814, 0.25, 0.8418], ["Nb", "4c", 0.4047, 0.25, 0.3533], ["Nb", "4c", 0.4513, 0.25, 0.8085], ["Nb", "8d", 0.1255, 0.007, 0.2295], ["Nb", "8d", 0.1746, 0.0025, 0.7867], ["O", "4c", 0.0036, 0.25, 0.6323], ["O", "4c", 0.12, 0.25, 0.2069], ["O", "4c", 0.1695, 0.25, 0.7694], ["O", "4c", 0.3423, 0.25, 0.2785], ["O", "4c", 0.3808, 0.25, 0.6902], ["O", "4c", 0.429, 0.25, 0.0996], ["O", "4c", 0.4546, 0.25, 0.5045], ["O", "8d", 0.0676, 0.5111, 0.3], ["O", "8d", 0.1086, 0.5118, 0.9054], ["O", "8d", 0.1483, 0.003, 0.4918], ["O", "8d", 0.1792, 0.5026, 0.0863], ["O", "8d", 0.2254, 0.5252, 0.7023]], "relaxed_in": "PBEsol", "starting_structure": "a measured one from the Crystallography Open Database", "before_relaxation": {"space_group": "Pna2_1", "cell": {"a": 33.21, "b": 6.46, "c": 7.83}, "sites": [["K", "4a", 0.0214, 0.2052, 0], ["K", "4a", 0.0819, 0.6661, 0.0043], ["K", "4a", 0.2177, 0.3547, 0.0033], ["K", "4a", 0.2209, 0.3489, 0.5058], ["Nb", "4a", 0.0499, 0.3198, 0.4928], ["Nb", "4a", 0.0954, 0.8631, 0.4925], ["Nb", "4a", 0.1252, 0.2442, 0.7553], ["Nb", "4a", 0.1272, 0.2325, 0.2395], ["Nb", "4a", 0.1741, 0.7941, 0.2464], ["Nb", "4a", 0.1741, 0.7983, 0.7542], ["O", "4a", 0.004, 0.6252, 0.9784], ["O", "4a", 0.0426, 0.017, 0.5188], ["O", "4a", 0.0683, 0.29, 0.24], ["O", "4a", 0.068, 0.3289, 0.7314], ["O", "4a", 0.0737, 0.6126, 0.4762], ["O", "4a", 0.1026, 0.9271, 0.2657], ["O", "4a", 0.1099, 0.9082, 0.7353], ["O", "4a", 0.1169, 0.2186, 0.9975], ["O", "4a", 0.1209, 0.1888, 0.4943], ["O", "4a", 0.1445, 0.5024, 0.7411], ["O", "4a", 0.1536, 0.4838, 0.2353], ["O", "4a", 0.1561, 0.777, 0.5152], ["O", "4a", 0.1676, 0.7673, 0.0042], ["O", "4a", 0.1783, 0.0952, 0.7489], ["O", "4a", 0.1902, 0.0843, 0.2451], ["O", "4a", 0.2219, 0.7217, 0.7111], ["O", "4a", 0.2279, 0.7214, 0.268]]}}, "measured": ["The calculation began from the structure of COD 1001842 (Gasperin and Bihan, Journal of Solid State Chemistry, 1982, doi:10.1016/0022-4596(82)90251-1)."], "notes_on_the_results": {"notes": ["Relaxed K₄Nb₆O₁₇: space group Pnma, 108 atoms in the primitive cell, 15.47 Å³ per atom, 3.92 g/cm³", "The crystal began in space group Pna2_1 with 108 atoms in the primitive cell, and ended within 0.03 Å of this higher symmetry.", "Neighbours: K1 has 5 O (4 at 2.59 to 2.66 and 1 at 3.15 Å) [1 more O at 3.36 Å]. K2 has 9 O at 2.66 to 3.19 Å [1 more O at 3.70 Å]. K3 has 9 O at 2.73 to 3.20 Å [1 more O at 3.32 Å]. K4 has 8 O at 2.86 to 3.20 Å [2 more O at 3.42 to 3.47 Å]. Nb1 and Nb3 have 6 O at 1.83 to 2.32 Å [NbO₆ octahedron, uneven bonds, angles 76 to 105°]. Nb2 has 6 O (5 at 1.77 to 2.02 and 1 at 2.45 Å) [NbO₆ octahedron, uneven bonds, angles 72 to 108°]. Nb4 has 6 O at 1.78 to 2.31 Å [NbO₆ octahedron, uneven bonds, angles 73 to 103°]. O1 has 1 Nb at 1.77 Å and 2 K at 2.66 Å. O2 and O6 have 2 Nb at 1.83 to 2.02 Å (166 to 175° apart) and 1 K at 3.15 to 3.19 Å. O3 has 2 Nb at 1.95 Å (168° apart) and 2 K at 2.90 and 3.20 Å. O4 has 3 Nb (2 at 2.05 and 1 at 2.11 Å). O5 has 4 Nb (2 at 2.04, 1 at 2.32 and 1 at 2.45 Å, the nearest two 161° apart). O7 has 2 Nb at 1.92 and 1.97 Å (117° apart) and 1 K at 2.59 Å. O8 has 2 Nb at 1.97 Å (112° apart) and 2 K at 2.65 and 3.17 Å. O9 has 3 Nb (1 at 1.94, 1 at 2.17 and 1 at 2.31 Å) and 1 K at 2.70 Å. O10 has 2 Nb at 1.85 and 2.10 Å (179° apart) and 3 K (1 at 3.08, 1 at 3.15 and 1 at 3.20 Å). O11 has 2 Nb at 1.94 and 2.00 Å (113° apart) and 2 K at 2.86 Å. O12 has 1 Nb at 1.78 Å and 4 K at 2.73 to 3.20 Å. The shortest Nb–Nb distance is 3.28 Å, K–K 3.56 Å and K–Nb 3.65 Å.", "DFT ends in this structure both from the starting structure and from a learned potential's guess.", "Formation energy: −2.639 eV per atom, from bcc K (space group Im-3m), bcc Nb (space group Im-3m) and O₂ molecules.", "Magnetism: no moments survive from a start with parallel spins.", "Band gap (PBEsol): 2.88 eV, direct, at Γ. The valence bands are as high at a point near k = (0, 0, 0.25), to within 0.01 eV. Here k is in the reciprocal axes of the conventional cell."]}, "run_times": {"this_calculation": ["The learned potential PET-MAD, first guess at the structure, which DFT may not use (108 atoms): 39 s on 4 vCPUs (AMD EPYC).", "VASP, PBEsol single point, 2 runs (108 atoms, 9 k-points, spin-polarised, light settings): 3.2 to 3.7 h each on 32 vCPUs (AMD EPYC).", "The learned potential PET-OMat, finite-difference Hessian to precondition DFT's relaxation, 3 runs (108 atoms): 42 to 53 s each on 4 vCPUs, summing to 2.3 min.", "VASP, PBEsol relaxation, 3 runs (108 atoms): from 6.7 h (18 k-points, 3 steps) to 9.3 h (9 k-points, 12 steps) on 32 vCPUs (AMD EPYC), summing to 25 h.", "VASP, PBEsol single point with band energies (108 atoms, 12 k-points, bands at 43 k-points): 9.3 h on 32 vCPUs (AMD EPYC).", "Together these used 1308 vCPU-hours."]}}